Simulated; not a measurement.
{"formula": "Ti2CS", "space_group": "P6_3/mmc", "property": "the elastic constants, and the bulk, shear and Young's moduli", "method": {"name": "small strains, starting from the crystal as relaxed in optB88-vdW", "program": "VASP 6.6.1", "run_in": "optB88-vdW", "as_run": ["VASP strained the relaxed crystal, in optB88-vdW."], "in_general": "The cell is strained slightly along each independent direction, its atoms are relaxed, and the elastic constants are read from the stresses, in the ground state's own method and magnetic order. The moduli are Hill's means for a dense polycrystal at 0 K. They say how a perfect crystal gives at first, and nothing of when it yields or breaks. Our DFT code, VASP or ABINIT gives the forces and stresses, and our own scripts fit the constants to them. Outside our DFT code they also relax the atoms, and they correct VASP's stress for its cutoff."}, "notes": ["VASP strained the relaxed crystal, in optB88-vdW."], "values": {"bulk_modulus_in_GPa": 182, "shear_modulus_in_GPa": 133, "Young's_modulus_in_GPa": 322}, "structure": {"cell": {"a": 3.207, "c": 11.249}, "sites": [["Ti", "4f", "1/3", "2/3", 0.5989], ["C", "2a", 0, 0, 0], ["S", "2c", "1/3", "2/3", 0.25]], "relaxed_in": "optB88-vdW", "starting_structure": "a measured one from the Crystallography Open Database"}, "notes_on_the_results": {"notes": ["Elastic constants in GPa (atoms relaxed under strains of about 2%, x along a and y in the plane of a and b): C₁₁ = 333, C₁₂ = 98.4, C₁₃ = 104, C₃₃ = 356, C₄₄ = 159.", "A polycrystal, by Hill's mean: bulk modulus 182 GPa, shear modulus 133 GPa, Young's modulus 322 GPa, Poisson's ratio 0.21."]}, "run_times": {"this_calculation": ["The learned potential PET-OMat, finite-difference Hessian to precondition DFT's relaxation, 4 runs (8 atoms): 9 to 10 s each on 4 vCPUs (AMD EPYC), summing to 38 s.", "VASP, optB88-vdW relaxation in a fixed cell for the elastic constants, 4 runs (8 atoms, 2,646 k-points, 3 steps): 7.6 to 32 min each on 16 vCPUs (Intel Xeon), summing to 76 min.", "Together these used 20 vCPU-hours."]}}